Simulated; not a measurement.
{"formula": "CrN", "space_group": "Fm-3m", "property": "a U for most anions' p and metals' d shells, and the gap", "method": {"name": "ACBN0, starting from the crystal as relaxed in r²SCAN", "program": "Octopus 16.4; Quantum ESPRESSO 7.5", "run_in": "PBEsol+U by ACBN0", "as_run": ["Octopus calculated a U, less its J, for each shell below, from its own orbitals and occupations by ACBN0, self-consistently in PBEsol, starting from the ground state's magnetic order, without spin–orbit coupling and with no atom moved."], "by_quantity": ["band gap: PBEsol with ACBN0's U's"], "in_general": "ACBN0 gives most anions' p shells and most metals' filled or filling d shells a U, from their Hartree–Fock energy, self-consistently in PBEsol without spin–orbit coupling. Its orbitals aren't orthogonalised, which can change gaps by 1 eV. A magnet starts from its ground state's order, and its orbitals' states aren't searched. On 67 crystals, four magnetic, our tests missed measured gaps by 0.5 eV on average, and by up to 2.4. Octopus calculates the U's and the bands, and Quantum ESPRESSO checks the gap with the same U's. Our own scripts read the gaps from them.", "caveats": ["These electrons may settle in several states, and Octopus can't search for the lowest, so the gap may be that of a higher one."]}, "notes": ["Octopus calculated a U, less its J, for each shell below, from its own orbitals and occupations by ACBN0, self-consistently in PBEsol, starting from the ground state's magnetic order, without spin–orbit coupling and with no atom moved.", "Hubbard U: Cr 3d 4.09 and N 2p 3.75 eV. No other shell gets one. A state counts towards a U by its share on that shell, so the U is smaller, often by half, where the shell's band mixes with another.", "The band edges were sought on the k-mesh, and at the ground state's own edges and nearest valleys.", "These electrons may settle in several states, and Octopus can't search for the lowest, so the gap may be that of a higher one."], "values": {"band_gap_by_ACBN0_in_eV": 0.26, "mean_U_of_the_most_electronegative_anion's_p_shell_by_ACBN0_in_eV": 3.8}, "structure": {"cell": {"a": 4.142}, "sites": [["Cr", "4a", 0, 0, 0], ["N", "4b", 0.5, 0.5, 0.5]], "relaxed_in": "r²SCAN", "starting_structure": "a measured one from the Crystallography Open Database"}, "notes_on_the_results": {"notes": ["Band gap: those U's give 0.26 eV (Quantum ESPRESSO, which checks it, gives 0.25 eV). In plain PBEsol, on the same structure, there is no gap.", "Moments in those shells, with the ground state's in atomic spheres after them: Cr 3d 2.65 (2.33) μB."]}, "run_times": {"this_calculation": ["Octopus, PBEsol ACBN0 self-consistent DFT+U ground state with a second run without U (8 atoms, 96 k-points, 18×24×34 real-space grid, spin-polarised): 14 min on 16 vCPUs (Intel Xeon)."]}}